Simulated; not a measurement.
{"formula": "YFe4Al8", "space_group": "I4/mmm", "property": "shifts of the vibrations at Γ with pressure", "method": {"name": "harmonic modes at Γ, from force constants by displacements in r²SCAN, in cells with 2% less and more volume, with the shape and atoms relaxed, in the same magnetic order", "program": "The DFT code, with our own scripts for the modes and their slopes", "known_error": "In our only test on a metal, Sb, the slope was nearly twice the measured one, while in 14 insulators without moments, half of 62 measured slopes, all under 10 cm⁻¹ per GPa, were met within 0.4."}, "notes": ["A Grüneisen parameter is −d ln ν/d ln V, and a slope is that times the frequency over the bulk modulus, both at zero pressure and 0 K.", "In our tests, two codes' Grüneisen parameters differed by up to 0.15 for lines above 170 cm⁻¹, and mostly by up to 0.4 for those from 90 to 150, and none under 90 was compared. For a line near 90 cm⁻¹ that pressure softens fast, they were −5.9 and −4.4.", "In our tests on 20 non-magnetic metals in r²SCAN, 1.5 times the k-points along each axis changed the highest line's Grüneisen parameter by 3% or less in 18, and by 10 and 14% in the other two.", "The k-points can move a metal's low modes far: in our tests a denser mesh raised one by half in one metal, and made a large imaginary one real in another.", "The remaining notes are on the crystal's structure and ground state.", "r²SCAN can give a metal moments that are too large, or that the real one lacks, and can choose the wrong order."], "caution": "Some of these results are doubtful; see the notes after them.", "values": {"highest_mode_slope_cm-1_per_GPa": 5.3, "highest_mode_gruneisen_parameter": 1.62, "least_gruneisen_parameter_of_modes_from_50_cm-1": 0.9, "modes": [{"frequency_cm-1": 149, "symmetry": "Eu", "allowed_in": "infrared", "gruneisen_parameter": 1.4, "slope_cm-1_per_GPa": 1.8, "kinetic_energy_and_motion": "Y 61%, Fe 24%, Al 15%"}, {"frequency_cm-1": 159, "symmetry": "B1u", "allowed_in": "neither Raman nor infrared", "gruneisen_parameter": 1.3, "slope_cm-1_per_GPa": 1.7, "kinetic_energy_and_motion": "Fe 100%"}, {"frequency_cm-1": 161, "symmetry": "A2u", "allowed_in": "infrared", "gruneisen_parameter": 1.8, "slope_cm-1_per_GPa": 2.4, "kinetic_energy_and_motion": "Y 73%, Fe 24%"}, {"frequency_cm-1": 178, "symmetry": "Eg", "allowed_in": "Raman", "gruneisen_parameter": 1.59, "slope_cm-1_per_GPa": 2.4, "kinetic_energy_and_motion": "Al 100%"}, {"frequency_cm-1": 187, "symmetry": "B2u", "allowed_in": "neither Raman nor infrared", "gruneisen_parameter": 1.62, "slope_cm-1_per_GPa": 2.6, "kinetic_energy_and_motion": "Al 99%"}, {"frequency_cm-1": 201, "symmetry": "B1u", "allowed_in": "neither Raman nor infrared", "gruneisen_parameter": 2.7, "slope_cm-1_per_GPa": 4.6, "kinetic_energy_and_motion": "Fe 100%"}, {"frequency_cm-1": 205, "symmetry": "B1g", "allowed_in": "Raman", "gruneisen_parameter": 0.9, "slope_cm-1_per_GPa": 1.6, "kinetic_energy_and_motion": "Al 100%"}, {"frequency_cm-1": 207, "symmetry": "A1u", "allowed_in": "neither Raman nor infrared", "gruneisen_parameter": 2.12, "slope_cm-1_per_GPa": 3.7, "kinetic_energy_and_motion": "Fe 100%"}, {"frequency_cm-1": 213, "symmetry": "Eu", "allowed_in": "infrared", "gruneisen_parameter": 1.21, "slope_cm-1_per_GPa": 2.2, "kinetic_energy_and_motion": "Fe 93%"}, {"frequency_cm-1": 214, "symmetry": "A2u", "allowed_in": "infrared", "gruneisen_parameter": 1.38, "slope_cm-1_per_GPa": 2.5, "kinetic_energy_and_motion": "Al 51%, Fe 43%"}, {"frequency_cm-1": 234, "symmetry": "B2u", "allowed_in": "neither Raman nor infrared", "gruneisen_parameter": 1.09, "slope_cm-1_per_GPa": 2.2, "kinetic_energy_and_motion": "Fe 95%"}, {"frequency_cm-1": 243, "symmetry": "Eu", "allowed_in": "infrared", "gruneisen_parameter": 1.62, "slope_cm-1_per_GPa": 3.4, "kinetic_energy_and_motion": "Al 77%, Fe 23%"}, {"frequency_cm-1": 252, "symmetry": "Eu", "allowed_in": "infrared", "gruneisen_parameter": 1.09, "slope_cm-1_per_GPa": 2.3, "kinetic_energy_and_motion": "Fe 73%, Al 23%"}, {"frequency_cm-1": 254, "symmetry": "B2g", "allowed_in": "Raman", "gruneisen_parameter": 2.03, "slope_cm-1_per_GPa": 4.4, "kinetic_energy_and_motion": "Al 100%"}, {"frequency_cm-1": 263, "symmetry": "A1g", "allowed_in": "Raman", "gruneisen_parameter": 1.62, "slope_cm-1_per_GPa": 3.6, "kinetic_energy_and_motion": "Al 100%"}, {"frequency_cm-1": 264, "symmetry": "A2g", "allowed_in": "neither Raman nor infrared", "gruneisen_parameter": 1.56, "slope_cm-1_per_GPa": 3.5, "kinetic_energy_and_motion": "Al 100%"}, {"frequency_cm-1": 265, "symmetry": "A2u", "allowed_in": "infrared", "gruneisen_parameter": 1.33, "slope_cm-1_per_GPa": 3.0, "kinetic_energy_and_motion": "Fe 85%"}, {"frequency_cm-1": 282, "symmetry": "Eu", "allowed_in": "infrared", "gruneisen_parameter": 1.24, "slope_cm-1_per_GPa": 3.0, "kinetic_energy_and_motion": "Al 77%"}, {"frequency_cm-1": 313, "symmetry": "B1g", "allowed_in": "Raman", "gruneisen_parameter": 1.48, "slope_cm-1_per_GPa": 4.0, "kinetic_energy_and_motion": "Al 100%"}, {"frequency_cm-1": 318, "symmetry": "A1g", "allowed_in": "Raman", "gruneisen_parameter": 1.36, "slope_cm-1_per_GPa": 3.7, "kinetic_energy_and_motion": "Al 100%"}, {"frequency_cm-1": 320, "symmetry": "A2g", "allowed_in": "neither Raman nor infrared", "gruneisen_parameter": 1.48, "slope_cm-1_per_GPa": 4.0, "kinetic_energy_and_motion": "Al 100%"}, {"frequency_cm-1": 329, "symmetry": "Eu", "allowed_in": "infrared", "gruneisen_parameter": 1.56, "slope_cm-1_per_GPa": 4.4, "kinetic_energy_and_motion": "Al 83%, Fe 17%"}, {"frequency_cm-1": 344, "symmetry": "Eg", "allowed_in": "Raman", "gruneisen_parameter": 1.27, "slope_cm-1_per_GPa": 3.7, "kinetic_energy_and_motion": "Al 100%"}, {"frequency_cm-1": 353, "symmetry": "A2u", "allowed_in": "infrared", "gruneisen_parameter": 1.45, "slope_cm-1_per_GPa": 4.4, "kinetic_energy_and_motion": "Al 92%"}, {"frequency_cm-1": 354, "symmetry": "B2g", "allowed_in": "Raman", "gruneisen_parameter": 2.2, "slope_cm-1_per_GPa": 6.6, "kinetic_energy_and_motion": "Al 100%"}, {"frequency_cm-1": 354, "symmetry": "B2u", "allowed_in": "neither Raman nor infrared", "gruneisen_parameter": 1.42, "slope_cm-1_per_GPa": 4.3, "kinetic_energy_and_motion": "Al 96%"}, {"frequency_cm-1": 387, "symmetry": "Eu", "allowed_in": "infrared", "gruneisen_parameter": 1.62, "slope_cm-1_per_GPa": 5.3, "kinetic_energy_and_motion": "Al 81%, Fe 19%"}], "bulk_modulus_GPa": 117, "percent_change_of_axes_for_1_percent_of_volume": {"a": 0.33, "c": 0.34}}, "structure": {"cell": {"a": 8.718, "c": 4.997}, "sites": [["Y", "2a", 0, 0, 0], ["Fe", "8f", 0.25, 0.25, 0.25], ["Al", "8i", 0.3416, 0, 0], ["Al", "8j", 0.2776, 0.5, 0]], "relaxed_in": "r²SCAN", "starting_structure": "a calculated one from the Materials Project"}, "ground_state": {"method": "r²SCAN", "program": "dft", "energy_above_hull_meV_per_atom": 0, "magnetic_order": "ferromagnetic"}, "notes_on_the_results": {"notes": ["If it's really a metal, free electrons largely hide the infrared lines.", "A separate calculation of its harmonic spectrum, by frozen waves, found no imaginary mode at its own wavevectors."]}, "run_times": {"this_property": ["r²SCAN relaxation in a fixed cell, 5 runs (13 atoms, 500 k-points, spin-polarised): from 13 s (1 step) to 24 s (4 steps) on 16 vCPUs (AMD EPYC), summing to 94 s.", "r²SCAN finite-difference Γ-point phonons with their ground state, 3 runs (13 atoms, 500 k-points, spin-polarised): 5.3 to 8.7 min each on 16 vCPUs, summing to 20 min.", "Together these used 5.8 vCPU-hours."]}}